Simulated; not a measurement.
{"formula": "La5Sn3As", "space_group": "P6_3/mcm", "property": "electric field gradients and quadrupole couplings", "method": {"name": "r²SCAN", "program": "dft", "known_error": "In our tests on 74 crystals, 83 quadrupole couplings of various elements lay typically 10% from the measured ones, and within 25% four times in five, though small ones can be far off."}, "notes": ["The gradients are for atoms at rest. Vzz is the tensor's principal value of largest size. A coupling is the size of eQVzz/h, for the isotope's tabulated quadrupole moment Q (Stone, IAEA, INDC(NDS)-0833, 2021). A site's number counts its element's sites in the structure's order.", "Spin–orbit coupling is left out, which can move the gradients at and beside Sn. In our tests it moved some heavy elements' by next to nothing, and Bi's in Bi₂Se₃ by over half."], "caution": "Some of these results are doubtful; see the notes after them.", "values": {"sites": {"La1": {"Vzz_1e21_V_per_m2": -0.31, "asymmetry": 0.0, "isotope": "139La", "quadrupole_coupling_size_MHz": 1.55, "highest_NQR_line_MHz": 0.333}, "La2": {"Vzz_1e21_V_per_m2": -9.53, "asymmetry": 0.36, "isotope": "139La", "quadrupole_coupling_size_MHz": 47.4, "highest_NQR_line_MHz": 10.0}, "Sn": {"Vzz_1e21_V_per_m2": 10.8, "asymmetry": 0.01}, "As": {"Vzz_1e21_V_per_m2": -2.57, "asymmetry": 0.0, "Vzz_axis": "along c", "isotope": "75As", "quadrupole_coupling_size_MHz": 19.3, "highest_NQR_line_MHz": 9.67}}}, "structure": {"cell": {"a": 9.617, "c": 7.372}, "sites": [["La", "4d", "1/3", "2/3", 0], ["La", "6g", 0.2432, 0, 0.25], ["Sn", "6g", 0.5988, 0, 0.25], ["As", "2b", 0, 0, 0]], "relaxed_in": "r²SCAN", "starting_structure": "a guess, made by putting other elements into another crystal's structure, and relaxing or resizing it with learned potentials"}, "ground_state": {"method": "r²SCAN", "program": "dft", "energy_above_hull_meV_per_atom": 28, "magnetic_order": "none"}, "notes_on_the_results": {"notes": ["By Löwdin's projections, As's p orbital along the axis of Vzz holds 1.27 electrons, and the two across it 1.28 each on average. These counts move charge from anions to cations, so they compare only between sites with like neighbours, and to about 0.03 electron. In our tests an imbalance of under 0.2 electron followed the gradient poorly.", "At La1, La2 and Sn, a coarser mesh of k-points may change the gradient by up to a quarter, or by 0.04 × 10²¹ V/m² where it is small.", "The remaining notes are on the crystal's structure and ground state.", "The ground state's bands, in r²SCAN, touch or overlap only slightly, and that functional can close a real gap."]}, "run_times": {"this_property": ["r²SCAN single point with electric field gradients, 2 runs (18 atoms): 13 s (175 k-points) and 24 s (441 k-points) on 16 vCPUs (AMD EPYC).", "r²SCAN single point (18 atoms, 175 k-points): 19 s on 16 vCPUs (AMD EPYC).", "Together these used 15 vCPU-minutes."]}}